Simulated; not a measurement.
{"formula": "Nb2Ni2Al", "space_group": "Cmmm", "property": "Bader charges", "method": {"name": "r²SCAN, with Bader's analysis of the density", "program": "our DFT code", "known_error": "In our tests on over 100 crystals, our DFT code's and VASP's mean charges of an element differed by 0.01 e in the median, and by about 0.3 e at most, in perchlorates, where our DFT code's match a calculation with all the electrons."}, "notes": ["A Bader charge is not an oxidation state: in a salt it's usually smaller, and in an alloy it also counts how the atoms share the space.", "Our own script averages the atoms' charges, and gives any maximum of the density on a bond between two like atoms of a non-metal or metalloid to those atoms.", "Electrons between the atoms, as in an electride, count as an atom's unless the density has a maximum there."], "values": {"mean_charges_e": {"Nb": 0.74, "Ni": -1.02, "Al": 0.56}, "mean_basin_volumes_Å3": {"Nb": 15.1, "Ni": 14.4, "Al": 12.1}}, "structure": {"cell": {"a": 4.14, "b": 12.512, "c": 2.747}, "sites": [["Nb", "4i", 0, 0.1224, 0], ["Ni", "4j", 0, 0.3039, 0.5], ["Al", "2c", 0.5, 0, 0.5]], "relaxed_in": "r²SCAN", "starting_structure": "a calculated one from the Alexandria database"}, "ground_state": {"method": "r²SCAN", "program": "our DFT code", "energy_above_hull_meV_per_atom": 65, "magnetic_order": "none"}, "run_times": {"this_property": ["Our DFT code, r²SCAN single point with Bader charges (5 atoms, 1,152 k-points): 37 s on 4 vCPUs (Intel Xeon)."]}}